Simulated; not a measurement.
{"formula": "Y2ZnAl3", "space_group": "P6_3/mmc", "property": "plasma frequency and Fermi velocity", "method": {"name": "r²SCAN", "program": "The DFT code and BoltzTraP2 26.3.1", "known_error": "In our tests on 28 metals, its plasma frequencies missed the measured ones by 13% in the median and were mostly too high, most of all in the magnets Fe and FeSn, at 1.7 and 2.6 times the measured."}, "notes": ["BoltzTraP2 interpolated the bands from 3328 irreducible k-points. The sums over the Fermi surface are at 300 K, without spin–orbit coupling. The plasma frequency is Drude's, unscreened. All electrons are taken to have one mean free path λ, which isn't calculated. Correlations that make electrons heavier are left out."], "values": {"plasma_frequency_eV": 4.02, "rms_fermi_velocity_1e5_m_per_s": 4.26, "resistivity_times_mean_free_path_1e-16_ohm_m2": 14.1, "lowest_plasma_frequency_eV": 3.47, "highest_plasma_frequency_eV": 4.93, "resistivity_times_mean_free_path_along_best_axis_1e-16_ohm_m2": 9.48, "resistivity_times_mean_free_path_along_worst_axis_1e-16_ohm_m2": 18.6}, "structure": {"cell": {"a": 5.553, "c": 8.918}, "sites": [["Y", "4f", "1/3", "2/3", 0.0697], ["Zn", "2a", 0, 0, 0], ["Al", "6h", 0.8301, 0.6602, 0.25]], "relaxed_in": "r²SCAN", "starting_structure": "a calculated one from the Alexandria database"}, "ground_state": {"method": "r²SCAN", "program": "dft", "energy_above_hull_meV_per_atom": 39, "magnetic_order": "none"}, "notes_on_the_results": {"notes": ["The plasma frequency is 3.47 eV in the ab plane and 4.93 along c, with a root mean square of 4.02. On their own k-mesh, these sums have 0.68 states per eV and atom at the Fermi level.", "The resistivity times λ is 18.6 × 10⁻¹⁶ Ω m² in the ab plane and 9.48 along c, with a harmonic mean of 14.1.", "The remaining notes are on the crystal's structure and ground state.", "Another structure of this formula, one from Alexandria in space group Fmmm, lies 25 meV per atom below the crystal."]}, "run_times": {"this_property": ["r²SCAN single point with band energies (12 atoms, 245 k-points, bands at 48 k-points): 13 s on 4 vCPUs (Intel Xeon).", "r²SCAN single point with band energies, 11 runs (12 atoms, 245 k-points): from 7 s (bands at 198 k-points) to 28 s (bands at 1,664 k-points) on 16 vCPUs, summing to 2.8 min.", "BoltzTraP2, band interpolation and Boltzmann transport, 5 runs (12 atoms, 6 bands): from 3 s (48 irreducible k-points) to 17 s (1,188 irreducible k-points) on 4 vCPUs (AMD EPYC), summing to 37 s.", "BoltzTraP2, band interpolation and Boltzmann transport (12 atoms, 6 bands, 3,328 irreducible k-points): 85 s on 32 vCPUs (AMD EPYC).", "Together these used 93 vCPU-minutes."]}}